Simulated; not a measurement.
{"formula": "Y3Mg3CuSn2", "space_group": "P-62m", "property": "relaxed structure and formation energy", "method": {"name": "r²SCAN", "program": "dft", "known_error": "On alloys and other crystals with few anions or none in our tests, it missed measured formation enthalpies by 0.05 eV per atom and volumes by 1.5% on average. Its competing phases and elements may have used one too. Put on one zero, their energies agreed within 0.13 meV per atom in nine of ten, but about one magnetic run in fifty ended in another state."}, "notes": ["A learned potential took the relaxation's first steps, and DFT finished it. No distortion of lower symmetry was looked for, except any that an order of spins or orbitals brings, so the crystal may be unstable against one.", "The values with spin–orbit coupling rest on a further run, with no atom moved. All the others leave it out.", "The hull is built from a list of measured and predicted phases of these elements, in the same method. Most of those were relaxed by a learned potential and then loosely by DFT, which in a few left the potential's cell as it was.", "In our tests the cohesive energies of 22 transition metals missed by 0.4 eV per atom on average, and a compound carries its elements' errors in proportion.", "The states at the Fermi level are averaged over about 0.1 eV.", "Our list of phases has no other structure of this formula, so none was compared.", "r²SCAN puts grey tin, the reference for Sn, about 0.1 eV per atom too far below white tin, the metal (against the real difference in Mehl et al., arXiv:2010.07168). So a metal's formation energy can be about 0.1 eV too high for each Sn atom, as our fit to measured intermetallics also finds, with a wide scatter. That changes its energy above the hull only where elemental Sn is a competing phase."], "structure": {"cell": {"a": 7.466, "c": 4.437}, "sites": [["Y", "3f", 0.4041, 0, 0], ["Mg", "3g", 0.7671, 0, 0.5], ["Cu", "1a", 0, 0, 0], ["Sn", "2d", "1/3", "2/3", 0.5]], "relaxed_in": "r²SCAN", "before_relaxation": {"source": "a guess, made by putting other elements into another crystal's structure, and relaxing or resizing it with learned potentials", "space_group": "P-62m", "cell": {"a": 7.478, "c": 4.438}, "sites": [["Y", "3f", 0.4038, 0, 0], ["Mg", "3g", 0.7692, 0, 0.5], ["Cu", "1a", 0, 0, 0], ["Sn", "2d", "1/3", "2/3", 0.5]]}}, "values": {"formation_energy_eV_per_atom": -0.574, "energy_above_hull_meV_per_atom": 0, "cohesive_energy_eV_per_atom": 3.68, "band_gap_eV": 0.0, "states_at_fermi_level_per_eV_per_atom": 0.3, "unenhanced_sommerfeld_coefficient_mJ_per_K2_per_mol_of_atoms": 0.71, "density_g_per_cm3": 4.97, "volume_Å3_per_atom": 23.8, "magnetic_order": "none", "formation_energy_with_spin_orbit_eV_per_atom": -0.576, "band_gap_with_spin_orbit_eV": 0.0, "states_at_fermi_level_with_spin_orbit_per_eV_per_atom": 0.31, "dimensions_of_bonding": 3, "is_polar": false, "nearest_neighbours_Å": {"Mg–Cu": 2.82, "Mg–Sn": 2.94, "Y–Cu": 3.02}, "neighbours": {"Y": "1 Cu at 3.02 Å, 4 Sn at 3.17 Å and 6 Mg (4 at 3.44 and 2 at 3.50 Å)", "Mg": "2 Cu at 2.82 Å, 2 Sn at 2.94 Å, 2 Mg at 3.01 Å and 6 Y (4 at 3.44 and 2 at 3.50 Å)", "Cu": "6 Mg at 2.82 Å and 3 Y at 3.02 Å", "Sn": "3 Mg at 2.94 Å and 6 Y at 3.17 Å"}, "shortest_distances_of_other_pairs_Å": {"Y–Y": 3.93}, "lowest_mixture_of_other_formulas": [{"formula": "Y5Sn3", "space_group": "P6_3/mcm", "share_of_atoms": 0.362, "formation_energy_eV_per_atom": -0.866, "structure_is_from": "the Materials Project"}, {"formula": "Mg2Cu", "space_group": "Fddd", "share_of_atoms": 0.272, "formation_energy_eV_per_atom": -0.095, "structure_is_from": "the Materials Project"}, {"formula": "YMgSn", "space_group": "I4/mmm", "share_of_atoms": 0.259, "formation_energy_eV_per_atom": -0.678, "structure_is_by_analogy": true}, {"formula": "Y5Mg16Cu5", "space_group": "Cmcm", "share_of_atoms": 0.107, "formation_energy_eV_per_atom": -0.143, "structure_is_from": "the Materials Project"}], "energy_above_that_mixture_meV_per_atom": -44}, "notes_on_the_results": {"notes": ["The formation energy is relative to hcp Y (ferromagnetic in r²SCAN, unlike the real metal; the moments lower it by about 40 meV per atom), hcp Mg, fcc Cu and grey Sn.", "The relaxed crystal is itself among the listed phases, one built by analogy with a form of Y₃Mg₃CuGa₂.", "No lower state came from starting with parallel spins.", "It has no gap, as the valence and conduction bands overlap, by at least 0.23 eV.", "With spin–orbit coupling it has no gap, as the valence and conduction bands overlap by at least 0.27 eV. Without it there is none, as they overlap by at least 0.23 eV. The two overlaps come from different k-points, so a change in them needn't all be the coupling's."]}, "run_times": {"relaxation_and_ground_state": ["The learned potential PET-MAD, first guess at the structure, which DFT may not use (9 atoms): 16 s on 4 vCPUs (AMD EPYC).", "r²SCAN single point, 5 runs (9 atoms): from 11 s (200 k-points, light settings) to 28 s (539 k-points) on 4 vCPUs (AMD EPYC), summing to 1.9 min.", "r²SCAN relaxation (9 atoms, 225 k-points, 4 steps): 22 s on 4 vCPUs (AMD EPYC).", "r²SCAN single point with band energies, 2 runs (9 atoms, 243 k-points): 16 s (bands at 116 k-points) and 22 s (bands at 308 k-points) on 16 vCPUs (AMD EPYC).", "r²SCAN single point with band energies, 2 runs (9 atoms, 243 k-points): 20 s (bands at 24 k-points) and 22 s (bands at 9 k-points) on 4 vCPUs (AMD EPYC).", "r²SCAN single point with density of states (9 atoms, 112 k-points, 896-point k-mesh for the density of states): 21 s on 4 vCPUs (AMD EPYC).", "r²SCAN+SOC single point with density of states (9 atoms, 112 k-points, 896-point k-mesh for the density of states): 28 s on 16 vCPUs (AMD EPYC).", "r²SCAN+SOC single point with band energies (9 atoms, 112 k-points, bands at 12 k-points): 16 s on 16 vCPUs (AMD EPYC).", "Together these used 36 vCPU-minutes."]}}